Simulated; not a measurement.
{"formula": "SrAl2GeO6", "space_group": "C2/c", "property": "point defect", "of": {"defect": "Li on Sr's site"}, "method": {"name": "HSE06 supercell at one k-point, with the atoms held where r²SCAN left them after a search in PBEsol, and corrected for its size", "program": "VASP 6.6.1, with our DFT code for the band gap and the permittivities, and pydefect 0.10.1 for the correction", "known_error": "Only two deep acceptors' levels were checked, which were 0.06 and 0.13 eV deeper than measured; it binds localised holes less deeply than our study in r²SCAN, by up to 2 eV in the widest gaps."}, "notes": ["Charges from +1 to −1 were calculated, in a supercell of 80 atoms whose images lie 10.2 Å apart. There, at one mean-value k-point, away from Γ, VASP relaxed ten defect structures with PBEsol, and then, with r²SCAN, the best at each charge that the defect held. A relaxation stops, often at its first step in the second functional, once it is predicted to gain under 4 meV more in the first or 8 meV in the second, and that gain is counted. One that runs out of steps may have up to 50 meV left. The size correction (after Kumagai and Oba) uses a static permittivity of 6.3 to 8.3 by axis.", "Only the nearest neighbours are listed, so longer bonds may be left out.", "The remaining notes are on the crystal's structure and ground state.", "The gap in r²SCAN is typically 20 to 30% too narrow, by our tests."], "caution": "Some of these results are doubtful; see the notes after them.", "values": {"host_band_gap_eV": 5.61, "stable_charges": [0, -1], "further_charges_may_be_stable": true, "transition_levels": [{"charges": "0/-1", "above_valence_band_eV": 0.66, "below_conduction_band_eV": 4.96}]}, "structure": {"cell": {"a": 9.625, "b": 10.931, "c": 5.618, "beta": 110.07}, "sites": [["Sr", "4e", 0, 0.1542, 0.25], ["Al", "8f", 0.2362, 0.08, 0.8419], ["Ge", "4e", 0, 0.6947, 0.25], ["O", "8f", 0.0779, 0.3739, 0.0439], ["O", "8f", 0.1354, 0.2117, 0.698], ["O", "8f", 0.179, 0.0229, 0.0849]], "relaxed_in": "r²SCAN", "starting_structure": "a calculated one from the Alexandria database"}, "ground_state": {"method": "r²SCAN", "program": "our DFT code", "energy_above_hull_meV_per_atom": 60, "magnetic_order": "none"}, "notes_on_the_results": {"notes": ["VASP then ran HSE06 on two of the defect's structures and on the perfect cell, with the atoms held. Those are the states that were stable in r²SCAN or might become so, and the hybrid hasn't tested any other charge. The valence-band top is the perfect cell's highest level, moved by r²SCAN's step from its k-point to the true top, and the gap of 5.6 eV is HSE06's by our DFT code.", "As the Fermi level rises through the gap, the defect's charge goes from 0 to −1. (0/−1) lies 0.66 eV above the valence-band top and 4.96 eV below the conduction-band bottom. No positive state was found to be stable in the gap (but no starting structure put a second hole into the first one's distortion).", "Counting from the valence-band top, the study from r²SCAN's energies, in the same gap, has (0/−1) at 1.49 eV. That study's energy at a charge of 0 isn't plain r²SCAN's, whose self-interaction tends to spread a carrier. The trapped hole's energy is taken from its orbital, as calculated in the same structure without that carrier.", "At a charge of −1, it has 6 O at 2.11 to 3.00 Å, where Sr had 8 O at 2.49 to 2.88 Å (of which 2 O are now 3.22 to 3.30 Å away). At a charge of 0, with one unpaired electron and 69% of the atoms' spin on one O, it has 5 O at 2.12 to 3.03 Å, where Sr had 8 O at 2.49 to 2.88 Å (of which 3 O are now 3.32 to 3.37 Å away), and lies 0.6 Å off the site.", "With self-interaction taken out, the study in r²SCAN traps a hole 1.49 eV from the valence-band top, at a charge of 0. Methods can differ by half an eV or more on such a carrier, even on one structure.", "HSE06 often makes so wide a gap too narrow, by a few tenths of an eV or, in the widest, by over 2 eV, so levels may lie further from one edge or both than is given, and one just inside the true gap may be missed."]}, "run_times": {"this_property": ["Our DFT code, r²SCAN single point (20 atoms, 36 k-points): 25 s on 4 vCPUs (Intel Xeon).", "Our DFT code, HSE06 single point (20 atoms, 24 k-points): 62 s on 16 vCPUs (Intel Xeon).", "Our DFT code, r²SCAN single point with band energies (20 atoms, 75 k-points, bands at 4 k-points): 32 s on 4 vCPUs (Intel Xeon).", "Our DFT code, r²SCAN DFPT Γ-point phonons, permittivity and Born charges with their ground state (20 atoms, 36 k-points, further k-points of its own for the field's response): 82 s on 16 vCPUs (Intel Xeon).", "pydefect, finite-size charge corrections, 17 runs: 2 to 3 s each on 4 vCPUs (AMD EPYC), summing to 39 s.", "Its runs, timed or not, include those on the perfect crystal, and the semilocal search for the defect's structures."]}}